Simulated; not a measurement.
{"step": "Al(CH3)3Cl* → Al(CH3)3* + Cl*", "face": "θ-CuAl₂(001)", "about": "Part of a network of reactions for the thermal atomic layer deposition of CuAl2 on itself. The slab was cut from the crystal at rev-vdW-DF2's lattice (a = 6.044, c = 4.870 Å), and is 7.1 Å thick, with its lowest 55% of atoms held and Al outermost. In rev-vdW-DF2 it had the lowest surface energy of 29 endings of 9 low-index faces that aren't polar, each in its smallest cell, at chemical potentials midway between those of the film's equilibria with its two neighbouring solids. In rev-vdW-DF2's tests of this slab with Cl, CO and an adatom, a finer k-mesh than the energies' moved an energy of adsorption by up to 0.07 eV (5.8%), a wider cell (where the site was the same) by 0.02 eV (1.8%), and more held layers by 0.10 eV (8.0%), where the percentages are of those energies' mean size. The film is taken to be this form of the crystal, though it may grow in another, or be amorphous.", "method": "Plane-wave PAW DFT in our DFT code. rev-vdW-DF2 made the structures and vibrations, from starts that learned potentials proposed, and r²SCAN+rVV10, optB88-vdW and RPBE are single points on those structures. optB88-vdW is close kin to rev-vdW-DF2, so their agreement shows little, and RPBE has no dispersion, so it binds large fragments too weakly. A star marks what is adsorbed. Each fragment is alone in its cell on a clean face, where a film that grows is crowded and rough. Energies are electronic, with no zero-point energy unless they say so. The slab is Al64Cu24, with its lowest 48 atoms held, in a cell of 1.46 nm² by 27.5 Å, with a dipole correction. Its k-mesh is 3×3 for structures and 3×3 for energies, which are extrapolated from a Gaussian smearing of 0.2 eV. Each energy had a search for lower electronic states. rev-vdW-DF2's also tested for a magnet, and the other methods have spin only where it found one. Wavenumbers are with the slab held still, so by the reduced mass the stretch of a bond to one of its atoms is too low, by up to about half where that atom is much the lighter. Reactants and products are each at their lowest found, and apart, from runs that aren't among those timed here. For a metal complex that any cycle doses, a whole silane, H2, O2, O3 and N2O, that is only among the forms in which it lands from the gas. Atoms count as bonded within 1.22 times the sum of their covalent radii plus 0.1 Å, and hollows of different stacking aren't told apart.", "search": "The learned potential PET-MAD began 36 scans and 80 guesses with the bonds half made, and refined the lowest, which it also tried at 24 other places. Another learned potential climbed from 32 copies of the lowest tops. A second search began from a low pose of Al(CH3)3Cl* that DFT had relaxed, and DFT also tried pulling that apart. DFT tried 4 of the lowest paths, and a lower one may exist. Moves between sites and conformers are taken to be faster than the step. One calculator jumped between all these structures, which is the likely cause of any warning on its trajectory's energy.", "known_errors": ["Against 15 barriers of small molecules on Ru, Rh, Ir and NiAl, derived from measurements (three are those of functionals that match molecular beams, one of them RPBE), the mean absolute error was 0.41 eV (46% of the mean size) in rev-vdW-DF2, 0.50 (55%) in r²SCAN+rVV10, 0.35 (39%) in optB88-vdW and 0.16 (18%) in RPBE. On average rev-vdW-DF2 put the 7 from the gas 0.56 eV (77%) too low, the 5 splittings on the surface 0.29 eV (31%) too low and the 3 recombinations 0.28 eV (22%) too high. In rev-vdW-DF2, 29 differences between them of over 0.2 eV (0.87 on average) were 58% off, and 86% had the right sign. So rev-vdW-DF2 missed our pass mark (0.2 eV and 25%, with differences under 50% off and 85% right in sign). RPBE met it. Trends between faces are barely tested. No measured case had a halogen, a precursor or a large ligand, or was on Mo or a silicide.", "In all 26 whole reactions that were checked against tabulated enthalpies (of metal halides, carbonyls and RuO₄), all four methods put the way from the gaseous precursor to the film too far uphill, by a mean 1.6 to 1.9 eV a molecule (47% to 57% of the mean size). Their spread doesn't show this error, and how it's shared among the steps is unknown.", "A random 162 steps were searched again on PET-MAD alone, about three times as hard and from another seed. In rev-vdW-DF2 its top was over 0.1 eV lower (about 14% of a typical barrier) in 24, and that much higher in 11. Only 10 of the lower ones were converged saddles that lead to the products, and those were at most 0.5 eV lower.", "As a test of the program alone, VASP made r²SCAN+rVV10 single points on the same structures for 1099 steps of smaller fragments without spin. Its barriers differed from our DFT code's by a mean 0.004 eV (0.6% of their mean size), and by at most 0.03."], "outcome": "The top is a saddle that was converged on DFT's forces, with a negative curvature along its mode. DFT relaxations from its two sides gave the structures before and after it. Those could stop at 0.05 eV/Å, so either may be a shelf and no true minimum.", "top_above_the_reactants_eV": {"rev-vdW-DF2": 0.38, "r²SCAN+rVV10": 0.37, "optB88-vdW": 0.45, "RPBE": 0.65, "range": "0.28 eV, 61% of their mean size (0.08 eV without RPBE)"}, "reaction_energy_eV": {"rev-vdW-DF2": -0.15, "r²SCAN+rVV10": -0.18, "optB88-vdW": -0.13, "RPBE": -0.06, "range": "0.12 eV, 92% of their mean size (0.05 eV without RPBE)", "signs": "agree"}, "rates": {"about": "By transition-state theory, at kT/h over the highest in free energy of the top and the two sides, with no tunnelling, diffusion or count of equivalent paths. Where two fragments meet, a constant is per site, and is to be multiplied by both coverages. The adsorbate's atoms vibrate harmonically on a rigid slab, with imaginary modes and those under 50 cm⁻¹ raised to that, which understates the entropy of what is loosely bound.", "°C": [200, 300, 400], "forward": {"rev-vdW-DF2_zero_point_change_to_the_top_eV": 0.0, "rev-vdW-DF2_prefactor_over_the_top_at_300_°C_per_s": "1.1e+11", "log10_rate_constant_per_s": {"rev-vdW-DF2": [7.0, 7.7, 8.2], "r²SCAN+rVV10": [7.1, 7.8, 8.2], "optB88-vdW": [6.2, 7.1, 7.7], "RPBE": [4.2, 5.4, 6.2], "range": [2.9, 2.4, 2.0], "range_without_RPBE": [0.9, 0.7, 0.5]}}, "backward": {"rev-vdW-DF2_zero_point_change_to_the_top_eV": 0.01, "rev-vdW-DF2_prefactor_over_the_top_at_300_°C_per_s": "6.6e+10", "log10_rate_constant_per_s": {"rev-vdW-DF2": [5.1, 6.1, 6.8], "r²SCAN+rVV10": [4.9, 5.9, 6.6], "optB88-vdW": [4.5, 5.6, 6.3], "RPBE": [3.1, 4.5, 5.4], "range": [2.0, 1.6, 1.4], "range_without_RPBE": [0.6, 0.5, 0.5]}}}, "in_rev-vdW-DF2": {"apart": {"Al(CH3)3Cl*": "C to 1 Al; Cl to 1 Al", "Al(CH3)3*": "Al to 2 Al; C to 1 Al", "Cl*": "Cl to 1 Al"}, "along_the_path": {"before": {"eV_against_the_top_on_the_structures_mesh": -0.04, "parting_Al1–Cl14_Å": 2.39, "bonded": "Al to 2 Al; C to 1 Al (×2); Cl to 1 Al"}, "top": {"eV_against_the_top_on_the_structures_mesh": 0.0, "parting_Al1–Cl14_Å": 2.75, "bonded": "Al to 3 Al; C to 1 Al (×2); Cl to 1 Al"}, "after": {"eV_against_the_top_on_the_structures_mesh": -0.3, "parting_Al1–Cl14_Å": 3.98, "bonded": "Al to 3 Al; C to 1 Al (×2); Cl to 1 Al"}}, "at_the_top": {"bonds_to_the_slab_Å": {"Al1–Al(s)": [2.63, 2.63, 2.95], "C2–Al(s)": [2.21], "C6–Al(s)": [2.21], "Cl14–Al(s)": [2.31]}, "own_bonds_Å": {"Al1–C2": 2.2, "Al1–C6": 2.2, "Al1–C10": 1.97, "Al1–Cl14": 2.75}, "bader_charge_e": -1.57, "bader_charges_e": {"Al1": 1.65, "C2": -0.87, "C6": -0.87, "C10": -0.69, "Cl14": -0.84}, "work_function_eV": {"clean": 4.06, "with_it": 4.11}, "largest_move_of_a_slab_atom_Å": 0.48, "wavenumbers_cm-1": "105i 65 69 78 98 144 151 167 174 189 214 245 267 295 307 351 385 523 534 613 632 637 645 701 1177 1187 1189 1365 1365 1370 1371 1401 1409 2895 2902 2919 2946 2949 2994 3003 3004 3017", "structure_Å": "Al1 0.00 0.00 2.42; C2 -1.85 -1.19 2.37; H3 -1.60 -2.26 2.49; H4 -2.91 -1.11 2.09; H5 -1.85 -0.75 3.38; C6 1.19 1.85 2.38; H7 0.75 1.85 3.39; H8 1.11 2.91 2.09; H9 2.26 1.60 2.49; C10 0.74 -0.75 4.08; H11 0.56 -1.83 4.15; H12 1.82 -0.58 4.15; H13 0.27 -0.28 4.97; Cl14 -1.94 1.94 2.60; Al(s) -1.37 -0.67 0.28; Al(s) 0.67 1.37 0.28; Al(s) 1.43 -1.43 0.26; Al(s) -2.28 2.27 0.35"}}, "run_times": ["a search for a fragment's poses with the learned potential PET-MAD (102 atoms): 1,067 s on 16 vCPUs (AMD EPYC).", "a search for a step's saddles with the learned potential PET-MAD, 2 runs (102 atoms): 1,533 to 4,719 s each on 16 vCPUs (AMD EPYC, Intel Xeon).", "rev-vdW-DF2 search for a saddle and its ends in our DFT code, with the learned potential PET-MAD choosing the steps, 5 runs (102 atoms): 892 to 8,955 s each on 16 vCPUs (AMD EPYC, Intel Xeon).", "rev-vdW-DF2 relaxation of a slab in our DFT code (88 atoms): 45 s on 16 vCPUs (AMD EPYC).", "rev-vdW-DF2 single point on a slab in our DFT code, with a search for lower electronic states, 3 runs (88 to 102 atoms): 40 to 417 s each on 16 vCPUs (AMD EPYC, Intel Xeon).", "r²SCAN+rVV10 single point on a slab in our DFT code, with a search for lower electronic states, 2 runs (88 to 102 atoms): 124 to 283 s each on 16 vCPUs (AMD EPYC, Intel Xeon).", "optB88-vdW single point on a slab in our DFT code, with a search for lower electronic states, 2 runs (88 to 102 atoms): 56 to 102 s each on 16 vCPUs (AMD EPYC, Intel Xeon).", "RPBE single point on a slab in our DFT code, with a search for lower electronic states, 2 runs (88 to 102 atoms): 32 to 80 s each on 16 vCPUs (AMD EPYC, Intel Xeon).", "searches for saddles and their ends with a learned potential, and not DFT (102 atoms): 27 s on one shared H100.", "rev-vdW-DF2 relaxation of a held top in our DFT code, with the learned potential PET-MAD choosing the steps, 2 runs (102 atoms): 130 to 148 s each on 16 vCPUs (AMD EPYC).", "rev-vdW-DF2 force constants of an adsorbate by finite differences in our DFT code, 3 runs (102 atoms): 895 to 1,927 s each on 16 vCPUs (Intel Xeon)."]}